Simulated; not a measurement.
{"formula": "Ba2CoPtN", "space_group": "P4/mmm", "property": "electric field gradients and quadrupole couplings", "method": {"name": "r²SCAN", "program": "dft", "known_error": "In our tests on 74 crystals, none a known magnet or with a U, 83 quadrupole couplings lay typically 10% from the measured ones, but small ones can be far off, and in four salts with nearly degenerate d orbitals Fe's Mössbauer splittings were mostly 1.6 to 3 times too large."}, "notes": ["The gradients are for atoms at rest. Vzz is the tensor's principal value of largest size. A coupling is the size of eQVzz/h, for the isotope's tabulated quadrupole moment Q (Stone, IAEA, INDC(NDS)-0833, 2021).", "Spin–orbit coupling is left out, which can move the gradients at and beside Pt. In our tests it moved some heavy elements' by next to nothing, and Bi's in Bi₂Se₃ by over half.", "The gradients are those of the magnetic state, whose order, uneven filling of the orbitals or slight distortion can give a site a gradient or an asymmetry that the structure's symmetry forbids. Where it makes a site's atoms differ, the largest is given. An NQR line leaves out the hyperfine field of that order, which would split it.", "The remaining notes are on the crystal's structure and ground state.", "r²SCAN can give a metal moments that are too large, or that the real one lacks, and can choose the wrong order."], "caution": "Some of these results are doubtful; see the notes after them.", "values": {"sites": {"Ba": {"Vzz_1e21_V_per_m2": 21.5, "asymmetry": 0.98, "isotope": "137Ba", "quadrupole_coupling_size_MHz": 123, "highest_NQR_line_MHz": 70.4}, "Co": {"Vzz_1e21_V_per_m2": -2.04, "asymmetry": 0.0, "Vzz_axis": "along c (towards a neighbouring N)", "isotope": "59Co", "quadrupole_coupling_size_MHz": 20.8, "highest_NQR_line_MHz": 4.45}, "Pt": {"Vzz_1e21_V_per_m2": null}, "N": {"Vzz_1e21_V_per_m2": -2.3, "asymmetry": 0.02, "isotope": "14N", "quadrupole_coupling_size_MHz": 1.13, "highest_NQR_line_MHz": 0.855}}}, "structure": {"cell": {"a": 5.684, "c": 3.559}, "sites": [["Ba", "2e", 0, 0.5, 0.5], ["Co", "1a", 0, 0, 0], ["Pt", "1c", 0.5, 0.5, 0], ["N", "1b", 0, 0, 0.5]], "relaxed_in": "r²SCAN", "starting_structure": "a calculated one from the Alexandria database"}, "ground_state": {"method": "r²SCAN", "program": "dft", "energy_above_hull_meV_per_atom": 81, "magnetic_order": "antiferromagnetic"}, "notes_on_the_results": {"notes": ["In 10²¹ V/m², Vzz comes out as −12.8 (asymmetry 0.01) at Pt. That isn't given as a value, since it's what is left of large parts that cancel, on which our codes have disagreed.", "By Löwdin's projections, Co's d orbitals hold 7.65 electrons, and dxy + dx²−y² − (dxz + dyz)/2 − dz² is +0.93, with z along the axis of Vzz. These counts move charge from anions to cations, so they compare only between sites with like neighbours, and to about 0.03 electron. A positive imbalance makes Vzz more positive, but uneven p orbitals, which aren't counted, often outweigh it.", "At Ba and N, a coarser mesh of k-points may change the gradient by up to a quarter, or by 0.04 × 10²¹ V/m² where it is small.", "Where the asymmetry is near 1, Vzz's sign and axis say little.", "The remaining notes are on the crystal's structure and ground state.", "The ground state's bands, in r²SCAN, touch or overlap only slightly, and that functional can close a real gap."]}, "run_times": {"this_property": ["r²SCAN single point with electric field gradients, 2 runs (10 atoms, spin-polarised): 37 s (768 k-points) and 47 s (1,728 k-points) on 16 vCPUs (AMD EPYC).", "r²SCAN single point (10 atoms, 360 k-points, spin-polarised): 30 s on 16 vCPUs (AMD EPYC).", "Together these used 30 vCPU-minutes."]}}